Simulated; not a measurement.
{"formula": "BaNbSbO6", "space_group": "P-31c", "property": "point defect", "of": {"defect": "Si on Sb's site"}, "method": {"name": "HSE06 supercell at one k-point, with the atoms held where r²SCAN left them after a search in PBEsol, and corrected for its size", "program": "VASP 6.6.1, with our DFT code for the band gap and the permittivities, and pydefect 0.10.1 for the correction"}, "notes": ["Charges from +3 to −1 were calculated, in a supercell of 72 atoms whose images lie 10.7 Å apart. There, at one mean-value k-point, away from Γ, VASP relaxed 18 defect structures with PBEsol, and then, with r²SCAN, the best at each charge that the defect held. A relaxation stops, often at its first step in the second functional, once it is predicted to gain under 4 meV more in the first or 8 meV in the second, and that gain is counted. One that runs out of steps may have up to 50 meV left. The size correction (after Kumagai and Oba) uses a static permittivity of 12.2 to 15.5 by axis.", "VASP then ran HSE06 on four of the defect's structures and on the perfect cell, with the atoms held. Those are the states that were stable in r²SCAN or might become so, and the hybrid hasn't tested any other charge. The valence-band top is the perfect cell's highest level, moved by r²SCAN's step from its k-point to the true top, and the gap of 4.2 eV is HSE06's by our DFT code. These values leave out spin–orbit coupling, which hardly changes the ground state's gap.", "This Si has no valence electron left to give once the defect's charge is −1, so at +1 the further holes are on the host's atoms. Only the nearest neighbours are listed, so longer bonds may be left out.", "The remaining notes are on the crystal's structure and ground state.", "In a wide-gap oxide of Ti, V, Nb, Ta, Mo or W, the gap in r²SCAN is typically 0 to 15% below the measured edge of absorption, by our tests."], "caution": "Some of these results are doubtful; see the notes after them.", "values": {"host_band_gap_eV": 4.21, "stable_charges": [1, 0, -1], "transition_levels": [{"charges": "+1/0", "above_valence_band_eV": 1.35, "below_conduction_band_eV": 2.85}, {"charges": "0/-1", "above_valence_band_eV": 1.44, "below_conduction_band_eV": 2.76}]}, "structure": {"cell": {"a": 5.368, "c": 11.401}, "sites": [["Ba", "2b", 0, 0, 0], ["Nb", "2c", "1/3", "2/3", 0.25], ["Sb", "2d", "2/3", "1/3", 0.25], ["O", "12i", 0.0012, 0.393, 0.6523]], "relaxed_in": "r²SCAN", "starting_structure": "a calculated one from the Alexandria database"}, "ground_state": {"method": "r²SCAN", "program": "our DFT code", "energy_above_hull_meV_per_atom": 47, "magnetic_order": "none"}, "notes_on_the_results": {"notes": ["As the Fermi level rises through the gap, the defect's charge goes from +1 to 0, then −1. (+1/0) lies 1.35 eV above the valence-band top and 2.85 eV below the conduction-band bottom. (0/−1) lies 1.44 eV above the valence-band top and 2.76 eV below the conduction-band bottom.", "Counting from the valence-band top, the study from r²SCAN's energies, in the same gap, has (+2/+1) at 0.44 eV; (+1/0) at 1.05 eV; (0/−1) at 1.46 eV. Not all of that study's levels are settled.", "At a charge of −1, it has 6 O at 1.81 Å, where Sb had 6 O at 1.99 Å. At a charge of 0, with one unpaired electron and 89% of the atoms' spin on two O, it has 6 O at 1.75 to 1.83 Å, where Sb had 6 O at 1.99 Å. At a charge of +1, it has 6 O at 1.69 to 1.92 Å, where Sb had 6 O at 1.99 Å, and lies 0.4 Å off the site, and two O have formed a bond of 1.54 Å.", "At a charge of +2, HSE06 leaves a force of 1.4 eV/Å, net of any in the perfect cell, on an atom of a localised state that misses being stable by 0.26 eV, so that state might gain up to some tenths of an eV by relaxing.", "In r²SCAN another spin lay about as low at a charge of +1. The hybrid wasn't run with that spin, so such a charge may be more stable than it seems here.", "The charge 0 is stable by only 0.04 eV, which is within this method's error, so it may not be stable at all. In such a compound of Nb, HSE06's gap may be too wide as well as too narrow, and the levels' depths err with it."], "on_the_method": {"known_error": "Only two deep acceptors' levels were checked, which were 0.06 and 0.13 eV deeper than measured."}}, "run_times": {"this_property": ["Our DFT code, r²SCAN single point (18 atoms, 48 k-points): 11 s on 4 vCPUs (AMD EPYC).", "Our DFT code, HSE06 single point (18 atoms, 32 k-points): 29 s on 16 vCPUs (AMD EPYC).", "Our DFT code, r²SCAN single point with band energies (18 atoms, 75 k-points, bands at 4 k-points): 9 s on 4 vCPUs (AMD EPYC).", "Our DFT code, r²SCAN DFPT Γ-point phonons, permittivity and Born charges with their ground state (18 atoms, 48 k-points, further k-points of its own for the field's response): 33 s on 16 vCPUs (AMD EPYC).", "pydefect, finite-size charge corrections, 23 runs: 2 to 3 s each on 4 vCPUs, summing to 54 s.", "Its runs, timed or not, include those on the perfect crystal, and the semilocal search for the defect's structures."]}}